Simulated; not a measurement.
{"formula": "Ir2ZnSn", "space_group": "I4/mmm", "property": "electric field gradients and quadrupole couplings", "method": {"name": "r²SCAN", "program": "dft", "known_error": "These runs use's own PAW data, which differ from the ground state's."}, "notes": ["The gradients are for atoms at rest. Vzz is the tensor's principal value of largest size. A coupling is the size of eQVzz/h, for the isotope's tabulated quadrupole moment Q (Stone, IAEA, INDC(NDS)-0833, 2021).", "Spin–orbit coupling is left out, which can move the gradients at and beside Ir and Sn. In our tests it moved some heavy elements' by next to nothing, and Bi's in Bi₂Se₃ by over half."], "caution": "Some of these results are doubtful; see the notes after them.", "values": {"sites": {"Ir": {"Vzz_1e21_V_per_m2": 15.5, "asymmetry": 0.0, "Vzz_axis": "along c", "isotope": "191Ir", "quadrupole_coupling_size_MHz": 305, "highest_NQR_line_MHz": 152}, "Zn": {"Vzz_1e21_V_per_m2": -1.92, "asymmetry": 0.0, "isotope": "67Zn", "quadrupole_coupling_size_MHz": 5.66, "highest_NQR_line_MHz": 1.7}, "Sn": {"Vzz_1e21_V_per_m2": -4.52, "asymmetry": 0.0}}}, "structure": {"cell": {"a": 4.206, "c": 6.901}, "sites": [["Ir", "4d", 0, 0.5, 0.25], ["Zn", "2a", 0, 0, 0], ["Sn", "2b", 0, 0, 0.5]], "relaxed_in": "r²SCAN", "starting_structure": "a calculated one from the Alexandria database"}, "ground_state": {"method": "r²SCAN", "program": "dft", "energy_above_hull_meV_per_atom": 61, "magnetic_order": "none"}, "notes_on_the_results": {"notes": ["By Löwdin's projections in the DFT code, Ir's d orbitals hold 8.37 electrons, and dxy + dx²−y² − (dxz + dyz)/2 − dz² is −0.09, with z along the axis of Vzz. These counts move charge from anions to cations, so they compare only between sites with like neighbours, and to about 0.03 electron. A positive imbalance makes Vzz more positive, but uneven p orbitals, which aren't counted, often outweigh it.", "The gradient at Ir is less sure than the known error says.", "At Zn and Sn, a coarser mesh of k-points may change the gradient by up to a quarter, or by 0.04 × 10²¹ V/m² where it is small."]}, "run_times": {"this_property": ["r²SCAN single point with electric field gradients (4 atoms, 16,384 k-points): 2.5 min on 4 vCPUs (Intel Xeon).", "r²SCAN single point with electric field gradients on a coarser k-mesh as a check (4 atoms, 6,400 k-points): 78 s on 4 vCPUs (Intel Xeon).", "r²SCAN single point (4 atoms, 3,456 k-points): 19 s on 4 vCPUs (AMD EPYC).", "Together these used 16 vCPU-minutes."]}}